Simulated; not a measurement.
{"formula": "ZnIn2CrO6", "space_group": "P1", "property": "magnetic ground state among collinear orders", "method": {"name": "r²SCAN+U (U = 1 eV on Cr)", "program": "dft", "known_error": "On oxides and halides with a U in our tests, it told rightly whether a magnet has a net moment or is an antiferromagnet in 158 of 184, missed measured ordered moments by 0.3 μB on average, and gave an order to 10 of 11 that really have none. Its competing phases and elements may have used any of our builds. Put on one zero, their energies agreed within 0.13 meV per atom in nine of ten, but about one magnetic run in fifty ended in another state."}, "notes": ["The moments are spins alone, and a site's is that within a sphere whose radius is about 0.4 of its atom's shortest bond.", "A label such as O1 counts that element's sites, in the structure's order."], "caution": "Some of these results are doubtful; see the notes after them.", "values": {"magnetic_order": "ferromagnetic", "kind_of_order_is_decided_in_this_method": true, "net_moment_μB_per_formula_unit": 2.0, "magnetisation_T": 0.21, "site_moments_μB": {"Cr": 1.7, "O1": -0.04, "O3": -0.07, "O6": -0.04}, "list_of_orders": [{"order": "parallel spins", "energy_meV_per_magnetic_atom": 0}, {"order": "spins opposed in none of the Cr–Cr pairs at 5.22 Å, all at 5.30 Å, half at 5.55 Å and all at 5.59 Å", "energy_meV_per_magnetic_atom": 2.9}, {"order": "spins opposed in none of the Cr–Cr pairs at 5.22 Å, all at 5.30 Å, half at 5.55 Å and none at 5.59 Å", "energy_meV_per_magnetic_atom": 3.0}, {"order": "spins opposed in half of the Cr–Cr pairs at 5.22 Å, none at 5.30 Å, 1/4 at 5.55 Å and none at 5.59 Å", "energy_meV_per_magnetic_atom": 3.1}, {"order": "spins opposed in all of the Cr–Cr pairs at 5.22 Å, none at 5.30 Å, half at 5.55 Å and none at 5.59 Å", "energy_meV_per_magnetic_atom": 5.9}]}, "structure": {"cell": {"a": 5.222, "b": 5.298, "c": 5.549, "alpha": 117.96, "beta": 90.87, "gamma": 119.04}, "sites": [["Zn", "1a", 0, 0, 0], ["In", "1a", 0.2329, 0.4644, 0.6732], ["In", "1a", 0.7437, 0.4678, 0.185], ["Cr", "1a", 0.5258, 0.0393, 0.549], ["O", "1a", 0.1799, 0.9579, 0.3493], ["O", "1a", 0.3216, 0.9576, 0.8336], ["O", "1a", 0.4456, 0.6095, 0.37], ["O", "1a", 0.6406, 0.5238, 0.8294], ["O", "1a", 0.803, 0.2002, 0.3424], ["O", "1a", 0.9044, 0.2229, 0.8379]], "relaxed_in": "r²SCAN+U (U = 1 eV on Cr)", "starting_structure": "a calculated one from the Alexandria database"}, "ground_state": {"method": "r²SCAN+U", "program": "dft", "energy_above_hull_meV_per_atom": 93}, "notes_on_the_results": {"notes": ["By their coarse meshes of k-points, the list's energies can be several meV off.", "This is the lowest state found from ten collinear starts. The list's distances and energies, per Cr, are from rougher runs with fewer k-points, on the structure relaxed from parallel spins. With the full k-points, and relaxed only where that promised a gain, the best other state lies 2.9 meV per Cr higher. The list leaves out further states, from +3.6 up.", "The electrons with a U may settle in several states, and this is the lowest that a search found in this cell.", "In our tests on oxides of tetravalent or pentavalent Cr, so narrow a gap in r²SCAN with a U was typically a quarter of HSE06's. So it may be several times too narrow, though the only one that we could set against measurement was too wide."]}}